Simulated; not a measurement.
{"reaction": "Hf(NMe2)3(OMe) → Hf(NMe2)3 + OMe", "what": "Loss of OMe from tris(dimethylamido)(methoxo)hafnium as a radical, in the gas", "ligands": {"NMe2": "dimethylamido", "OMe": "methoxo"}, "about": "Each species is calculated as one uncharged molecule in vacuum, in its lowest form found, whatever its form in a real solid, liquid or vapour. Molecules are chosen to fill series, and some have never been made.", "series": ["Loss of OMe from M(NMe2)3(OMe) as a radical, in the gas", "Loss of X from Hf(NMe2)3X as a radical, in the gas", "Loss of OMe from Hf(OMe)Z3 as a radical, in the gas", "Loss of OMe from Hf(OMe)ₙ(NMe2)₄₋ₙ as a radical, in the gas"], "method": {"program": "The DFT code, in Gaussian basis sets, with all electrons and scalar relativity (X2C).", "structures": "Shapes, conformers and spins were searched with the learned potential OrbMol-v2. The lowest few of each spin were then relaxed in PBE0-D3(BJ), which also gave the harmonic vibrations. That used x2c-TZVPPall on C and H, and the energies' basis on other atoms.", "energies": "Single points on those structures, each with a search for lower electronic states, in x2c-TZVPPall (quadruple zeta from K on) with added diffuse functions, and with no counterpoise correction. Open shells are unrestricted, and so is a singlet where that lowers it. Each species has the spin that is lowest in ωB97M-V, which is the main method. ωB97M(2) is a double hybrid. Its second-order term can fail badly for a partly filled d shell, above all in the first row.", "CCSD(T)": "On restricted Hartree–Fock orbitals, in x2c-TZVPPall, plus MP2's change on going to x2c-QZVPPall with added diffuse functions. Hf to Hg instead have cc-pwCVTZ-PP and cc-pwCVQZ-PP, with core potentials. The valence is correlated, with any shells just under it, and the rest is frozen. It isn't extrapolated to a complete basis.", "thermal_terms": "An ideal gas at 1 bar, of rigid rotors with PBE0-D3(BJ)'s unscaled harmonic vibrations. The entropy of modes under about 100 cm⁻¹ is damped by Grimme's formula. Only one conformer counts, so entropies and free energies of floppy molecules are rough. All the methods share these terms, and the spin–orbit shift.", "charges_and_bond_orders": "Intrinsic charges and spin populations come from the DFT code's own form of intrinsic atomic orbitals, and bond orders are Wiberg–Mayer indices in similar orbitals.", "spin_orbit_coupling": "Its shift is that of self-consistent two-component PBE0, in a triple-zeta basis with spin–orbit core potentials on heavy atoms. A light degenerate radical has its first-order lowering instead, and a free F, Cl or Br atom has its hydride's shift plus that lowering (an atom's from the DFT code's built-in PBE atom)."}, "check_against_measurements": "This reaction counts as unchecked, as the check had too few cases like it. On 30 measured transition metals' bond enthalpies (nearly all to F, Cl or methyl, and none of them to Zr or Hf), ωB97M-V is off by a mean of 18 kJ/mol (4.8%), and passes the marks that were set beforehand.", "check_of_the_search": "Of 139 random reactions that were searched again, with 2.5 times the effort and other random starts, 0 of 263 species and 2 of 32 saddles came out over 4 kJ/mol lower. The largest fall in a barrier was 41 kJ/mol (13%). The reaction enthalpies moved by a mean of 0.1 kJ/mol (0.04%). That leaves out 1 whose repeat hadn't ended.", "products_less_reactants": {"enthalpy_at_298_K_kJ_per_mol": {"ωB97M-V": 503.1, "PBE0-D3(BJ)": 478.7, "r²SCAN-D4": 476.3, "ωB97M(2)": 506.1, "CCSD(T)": 512.8}, "agreement": "The 5 values agree on its sign. They span 37 kJ/mol, or 7% of ωB97M-V's.", "its_parts_kJ_per_mol": {"ωB97M-V electronic energy": 516.2, "spin–orbit shift": -0.9, "PBE0-D3(BJ) zero-point energy": -12.3, "heating to 298 K": 0.1}, "PBE0-D3(BJ)_entropy_at_298_K_J_per_mol_K": 157, "ωB97M-V_Gibbs_energy_at_1_bar_kJ_per_mol": {"298 K": 456, "500 K": 421, "700 K": 386}, "D3(BJ)_dispersion's_part_of_PBE0's_value_kJ_per_mol": 10.7}, "the_broken_bond_in_PBE0-D3(BJ)": {"ligand": "OMe", "distances_Å": {"Hf–O": 1.928}, "bond_order": 0.95, "relaxed_force_constant_N_per_m": 376, "ligand's_intrinsic_charge_e": -0.39, "ligand's_Bader_charge_e": -0.69, "electronic_energy_to_part_the_unrelaxed_fragments_kJ_per_mol": 514, "their_relaxation_afterwards_kJ_per_mol": {"the rest": -18, "the ligand": -5}}, "ceilings_on_the_rate": {"method": "A rough ceiling, as no path was searched: the equilibrium constant, times the rate at which the two products would rejoin if every collision of hard spheres 5 Å across did so, and at most kT/h. A barrier to rejoining, a change of spin or the need to line up makes the real rate lower, perhaps by powers of ten. It's the forward rate alone, in the high-pressure limit, so a small molecule at a reactor's pressure can be far slower, and a surface far faster. The rates aren't checked against measurements, and an error of 10 kJ/mol changes one 8-fold at 300 °C. The methods share their entropies, whose error can be tenfold too, and isn't in the spread.", "200 °C": {"log10_of_the_rate_per_s": {"ωB97M-V": -37.2, "PBE0-D3(BJ)": -34.5, "r²SCAN-D4": -34.2, "ωB97M(2)": -37.5, "CCSD(T)": -38.2}, "spread_across_methods_in_powers_of_ten": 4.0, "in_ωB97M-V": {"set_by": "the products' parting", "ΔH_kJ_per_mol": 502, "log10_of_the_prefactor_of_exp(−ΔH/RT)_per_s": 18.2}}, "300 °C": {"log10_of_the_rate_per_s": {"ωB97M-V": -27.4, "PBE0-D3(BJ)": -25.2, "r²SCAN-D4": -25.0, "ωB97M(2)": -27.7, "CCSD(T)": -28.3}, "spread_across_methods_in_powers_of_ten": 3.3, "in_ωB97M-V": {"set_by": "the products' parting", "ΔH_kJ_per_mol": 501, "log10_of_the_prefactor_of_exp(−ΔH/RT)_per_s": 18.2}}, "400 °C": {"log10_of_the_rate_per_s": {"ωB97M-V": -20.6, "PBE0-D3(BJ)": -18.7, "r²SCAN-D4": -18.5, "ωB97M(2)": -20.8, "CCSD(T)": -21.3}, "spread_across_methods_in_powers_of_ten": 2.8, "in_ωB97M-V": {"set_by": "the products' parting", "ΔH_kJ_per_mol": 500, "log10_of_the_prefactor_of_exp(−ΔH/RT)_per_s": 18.2}}}, "species": [{"species": "Hf(NMe2)3(OMe)", "name": "tris(dimethylamido)(methoxo)hafnium", "formula": "C7H21HfN3O", "spin": "singlet", "starts_relaxed": {"by the learned potential": 32, "by DFT, until clearly higher": 2}, "in_PBE0-D3(BJ)": {"bonds_to_the_centre": [{"ligand": "NMe2", "count": 3, "distances_Å": {"Hf–N": 2.032}, "bond_order": 0.96, "relaxed_force_constant_N_per_m": 304, "ligand's_intrinsic_charge_e": -0.34}, {"ligand": "OMe", "count": 1, "distances_Å": {"Hf–O": 1.928}, "bond_order": 0.95, "relaxed_force_constant_N_per_m": 376, "ligand's_intrinsic_charge_e": -0.39}], "angles_degrees": {"N–Hf–N": [107], "N–Hf–O": [112]}, "centre's_charge_e": {"intrinsic": 1.42, "Bader": 2.5}, "dipole_moment_D": 0.44, "highest_filled_level_eV": -5.86, "orbital_gap_eV": 5.56, "zero_point_energy_kJ_per_mol": 747.3, "entropy_at_298_K_J_per_mol_K": 610, "strongest_harmonic_infrared_bands_[cm⁻¹,km/mol]": [[991, 384], [1237, 549], [2964, 702], [2997, 427], [3062, 189]], "atoms_Å": "Hf 0.000 0.000 0.000; C -1.576 -1.907 -1.946; N -1.370 -1.363 -0.630; C -2.340 -1.853 0.319; H -2.576 -1.667 -2.336; H -0.839 -1.508 -2.645; H -1.485 -3.003 -1.951; H -2.177 -1.416 1.311; H -2.284 -2.945 0.434; H -3.370 -1.607 0.021; C 0.192 1.737 -2.440; N 0.902 0.754 -1.657; C 2.220 0.496 -2.176; H 0.724 2.699 -2.477; H -0.801 1.932 -2.020; H 0.045 1.404 -3.478; H 2.738 -0.239 -1.557; H 2.834 1.408 -2.204; H 2.182 0.103 -3.203; C 1.610 -2.432 1.184; N 1.418 -1.012 1.046; C 2.365 -0.256 1.829; H 0.871 -2.978 0.595; H 1.514 -2.758 2.231; H 2.608 -2.742 0.842; H 2.297 -0.492 2.901; H 2.194 0.821 1.723; H 3.401 -0.451 1.516; C -1.393 2.382 1.830; O -0.814 1.388 1.063; H -0.943 2.421 2.828; H -1.261 3.365 1.363; H -2.468 2.208 1.952"}}, {"species": "Hf(NMe2)3", "name": "tris(dimethylamido)hafnium", "formula": "C6H18HfN3", "spin": "doublet", "⟨S²⟩_in_ωB97M-V": 0.752, "starts_relaxed": {"by the learned potential": 32, "by DFT, until clearly higher": 1}, "in_PBE0-D3(BJ)": {"bonds_to_the_centre": [{"ligand": "NMe2", "count": 3, "distances_Å": {"Hf–N": 2.024}, "bond_order": 1.01, "relaxed_force_constant_N_per_m": 302, "ligand's_intrinsic_charge_e": -0.33}], "angles_degrees": {"N–Hf–N": [120]}, "centre's_charge_e": {"intrinsic": 0.98, "Bader": 1.86}, "centre's_intrinsic_spin_population": 1.04, "dipole_moment_D": 0.32, "highest_filled_level_eV": -4.0, "orbital_gap_eV": 3.04, "zero_point_energy_kJ_per_mol": 639.5, "entropy_at_298_K_J_per_mol_K": 534, "strongest_harmonic_infrared_bands_[cm⁻¹,km/mol]": [[984, 354], [1293, 151], [2971, 678], [3010, 225], [3069, 131]], "atoms_Å": "Hf 0.000 0.000 0.000; C 2.575 1.302 -0.858; N 1.780 0.101 -0.957; C 2.414 -0.897 -1.779; H 2.723 1.781 -1.837; H 3.569 1.097 -0.437; H 2.100 2.036 -0.198; H 3.382 -1.215 -1.366; H 2.600 -0.523 -2.796; H 1.783 -1.784 -1.875; C -2.120 1.656 1.350; N -0.992 1.705 0.450; C -0.739 3.041 -0.024; H -1.969 2.306 2.224; H -3.052 1.972 0.860; H -2.275 0.643 1.735; H 0.094 3.054 -0.732; H -1.612 3.456 -0.546; H -0.493 3.728 0.798; C -0.179 -3.003 0.102; N -0.945 -1.782 0.170; C -2.350 -2.036 0.350; H 0.892 -2.793 0.006; H -0.301 -3.609 1.011; H -0.474 -3.627 -0.754; H -2.553 -2.567 1.292; H -2.920 -1.104 0.363; H -2.756 -2.652 -0.465"}}, {"species": "OMe", "name": "methoxyl radical", "formula": "CH3O", "smiles": "C[O]", "spin": "doublet", "⟨S²⟩_in_ωB97M-V": 0.754}], "run_times": ["search over shapes, conformers and spins, with the learned potential OrbMol-v2, 3 runs (5 to 33 atoms): 16 to 302 s each on 4 vCPUs (AMD EPYC).", "PBE0-D3(BJ) relaxations and vibrations, in the DFT code, 2 runs (28 to 33 atoms): 367 to 828 s each on 16 vCPUs (AMD EPYC).", "single points in four functionals, with PBE0's charges and bond orders, in the DFT code, 2 runs (28 to 33 atoms): 234 to 240 s each on 16 vCPUs (AMD EPYC).", "PBE0-D3(BJ) relaxations and vibrations, in the DFT code (5 atoms): 26 s on 4 vCPUs (AMD EPYC).", "single points in four functionals, with PBE0's charges and bond orders, in the DFT code (5 atoms): 17 s on 4 vCPUs (AMD EPYC).", "PBE0 single points without and with spin–orbit coupling, in the DFT code (33 atoms): 32 s on 16 vCPUs (AMD EPYC).", "CCSD(T) in a triple-zeta basis, and MP2 in a quadruple-zeta one, in the DFT code, 2 runs (28 to 33 atoms): 67 to 174 s each on one H100.", "PBE0 single points without and with spin–orbit coupling, in the DFT code (28 atoms): 122 s on 8 vCPUs (AMD EPYC).", "PBE0 single points without and with spin–orbit coupling, in the DFT code (5 atoms): 7 s on 4 vCPUs (AMD EPYC).", "CCSD(T) in a triple-zeta basis, and MP2 in a quadruple-zeta one, in the DFT code (5 atoms): 16 s on 4 vCPUs (AMD EPYC).", "PBE0-D3(BJ) single points of the two unrelaxed fragments, in the DFT code (28 atoms): 45 s on 8 vCPUs (AMD EPYC)."]}